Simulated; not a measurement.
{"formula": "KAc4F13", "space_group": "I-4", "property": "electric field gradients and quadrupole couplings", "method": {"name": "r²SCAN", "program": "dft", "known_error": "In our tests on 74 crystals, 83 quadrupole couplings of various elements lay typically 10% from the measured ones, and within 25% four times in five, though small ones can be far off."}, "notes": ["The gradients are for atoms at rest. Vzz is the tensor's principal value of largest size. A coupling is the size of eQVzz/h, for the isotope's tabulated quadrupole moment Q (Stone, IAEA, INDC(NDS)-0833, 2021). A site's number counts its element's sites in the structure's order.", "We haven't compared a gradient at Ac with measurement, so the known error doesn't cover it.", "The values leave out spin–orbit coupling.", "The remaining notes are on the crystal's structure and ground state.", "The gap of a halide in r²SCAN is typically 25 to 35% too narrow, by our tests.", "With spin–orbit coupling a gap in r²SCAN is usually too narrow, so it needn't be nearer the real one than the gap without."], "caution": "Some of these results are doubtful; see the notes after them.", "values": {"sites": {"K": {"Vzz_1e21_V_per_m2": -1.28, "asymmetry": 0.0, "Vzz_axis": "along c", "isotope": "39K", "quadrupole_coupling_size_MHz": 1.87, "highest_NQR_line_MHz": 0.934}, "Ac": {"Vzz_1e21_V_per_m2": 20.5, "asymmetry": 0.97}, "F1": {"Vzz_1e21_V_per_m2": -0.95, "asymmetry": 0.0}, "F2": {"Vzz_1e21_V_per_m2": -0.54, "asymmetry": 0.51}, "F3": {"Vzz_1e21_V_per_m2": -2.15, "asymmetry": 0.88}, "F4": {"Vzz_1e21_V_per_m2": -1.99, "asymmetry": 0.25}}}, "structure": {"cell": {"a": 9.516, "c": 6.19}, "sites": [["K", "2a", 0, 0, 0], ["Ac", "8g", 0.0959, 0.3058, 0.5132], ["F", "2c", 0, 0.5, 0.25], ["F", "8g", 0.0635, 0.3618, 0.9074], ["F", "8g", 0.1059, 0.8254, 0.7195], ["F", "8g", 0.1097, 0.7814, 0.2651]], "relaxed_in": "r²SCAN", "starting_structure": "a guess, made by putting other elements into another crystal's structure, and relaxing or resizing it with learned potentials"}, "ground_state": {"method": "r²SCAN", "program": "dft", "energy_above_hull_meV_per_atom": 7, "magnetic_order": "none"}, "notes_on_the_results": {"notes": ["Where the asymmetry is near 1, Vzz's sign and axis say little."]}, "run_times": {"this_property": ["r²SCAN single point with electric field gradients (18 atoms, 160 k-points): 77 s on 4 vCPUs (Intel Xeon)."]}}